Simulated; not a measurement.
{"formula": "In2Al4O9", "space_group": "P-3c1", "property": "elastic stiffness", "method": {"name": "r²SCAN, from the stresses under strains of about 1% with the atoms relaxed, at 0 K", "program": "dft", "known_error": "In our tests of r²SCAN on semiconductors and insulators without moments, the bulk modulus was typically 6% from the measured one (167 crystals), and the shear modulus 4%, mostly too high (57)."}, "notes": ["The constants are the independent ones, in Voigt's notation, with x along a and y in the plane of a and b.", "The first three moduli are a polycrystal's, as Hill's means of Reuss's and Voigt's bounds, and they give the sound speeds and the Debye temperature. The hydrostatic bulk modulus is a single crystal's, in the limit of zero pressure. The minimum conductivity is Cahill's estimate of what vibrations alone would carry in the same solid fully disordered, at high temperature, and isn't the crystal's.", "An elastically stable crystal can still have unstable vibrations.", "The remaining notes are on the crystal's structure and ground state.", "The gap in r²SCAN is typically 20 to 30% too narrow, by our tests."], "values": {"bulk_modulus_GPa": 224, "shear_modulus_GPa": 109, "young_modulus_GPa": 282, "poisson_ratio": 0.29, "elastically_stable": true, "elastic_constants_GPa": {"C11": 408, "C12": 171, "C13": 119, "C33": 384, "C44": 92.2, "C14": 22.2}, "density_g_per_cm3": 5.42, "hydrostatic_bulk_modulus_GPa": 223, "bulk_modulus_bounds_GPa": [223, 224], "shear_modulus_bounds_GPa": [106, 113], "universal_anisotropy_index": 0.37, "bulk_over_shear_modulus": 2.04, "young_moduli_along_x_y_z_GPa": [312, 312, 335], "linear_compressibilities_along_x_y_z_per_TPa": [1.37, 1.37, 1.75], "longitudinal_sound_speed_km_per_s": 8.25, "transverse_sound_speed_km_per_s": 4.49, "mean_sound_speed_km_per_s": 5.01, "debye_temperature_K": 696, "minimum_lattice_thermal_conductivity_W_per_m_K": 2.1}, "structure": {"cell": {"a": 5.012, "c": 13.557}, "sites": [["In", "4c", 0, 0, 0.1399], ["Al", "4d", "1/3", "2/3", 0.0159], ["Al", "4d", "1/3", "2/3", 0.3132], ["O", "6f", 0.3343, 0, 0.25], ["O", "12g", 0.0273, 0.3951, 0.9201]], "relaxed_in": "r²SCAN", "starting_structure": "a calculated one from the Alexandria database"}, "ground_state": {"method": "r²SCAN", "program": "dft", "energy_above_hull_meV_per_atom": 79, "magnetic_order": "none"}, "run_times": {"this_property": ["r²SCAN relaxation in a fixed cell for the elastic constants, 4 runs (30 atoms, 72 k-points, 4 steps): 30 to 81 s each on 4 vCPUs, summing to 4.0 min."]}}